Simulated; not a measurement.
{"formula": "Ca2ZnGa3", "space_group": "Cm", "property": "Bader charges", "method": {"name": "r²SCAN, with Bader's analysis of the density", "program": "our DFT code", "known_error": "In our tests on over 100 crystals, our DFT code's and VASP's mean charges of an element differed by 0.01 e in the median, and by about 0.3 e at most, in perchlorates, where our DFT code's match a calculation with all the electrons."}, "notes": ["A Bader charge is not an oxidation state: in a salt it's usually smaller, and in an alloy it also counts how the atoms share the space.", "Our own script averages the atoms' charges, and gives any maximum of the density on a bond between two like atoms of a non-metal or metalloid to those atoms.", "Electrons between the atoms, as in an electride, count as an atom's unless the density has a maximum there."], "values": {"mean_charges_e": {"Ca": 1.34, "Zn": -0.5, "Ga": -0.73}, "mean_basin_volumes_Å3": {"Ca": 14.4, "Zn": 21.5, "Ga": 24.8}}, "structure": {"cell": {"a": 10.563, "b": 4.453, "c": 7.32, "beta": 133.63}, "sites": [["Ca", "2a", 0, 0, 0], ["Ca", "2a", 0.086, 0, 0.5852], ["Zn", "2a", 0.376, 0, 0.1867], ["Ga", "2a", 0.3828, 0, 0.5746], ["Ga", "2a", 0.7022, 0, 0.3953], ["Ga", "2a", 0.7078, 0, 0.0141]], "relaxed_in": "r²SCAN", "starting_structure": "a calculated one from the Materials Project"}, "ground_state": {"method": "r²SCAN", "program": "our DFT code", "energy_above_hull_meV_per_atom": 0, "magnetic_order": "none"}, "run_times": {"this_property": ["Our DFT code, r²SCAN single point with Bader charges (6 atoms, 768 k-points): 47 s on 4 vCPUs (AMD EPYC)."]}}